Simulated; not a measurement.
{"formula": "Rb2(N3)I", "space_group": "P4/mbm", "property": "electronic permittivity and Born charges", "method": {"name": "HSE06 perturbation theory, with the ions held, on the structure from r²SCAN+rVV10", "program": "dft", "known_error": "In our tests of HSE06 on 19 crystals without moments, the electronic permittivity was typically 2% from the measured one, and at worst 35% too low."}, "notes": ["Those differ slightly, which adds to the error of any difference between the runs, and can by itself fail a check.", "The indices and the reflectance, at normal incidence, hold well below the gap and above the vibrations, and the polarisability is by Clausius and Mossotti's relation. A single permittivity is a mean over directions, and the single index and the reflectance follow from the mean electronic permittivity. The principal indices are listed lowest first, and the birefringence is their spread.", "Tensors have x along a and y in the plane of a and b, and a Born tensor is that of the atom at its site's listed position, with a row for each direction of the field. An element's sites are numbered in the structure's order.", "The structure's stability wasn't tested in HSE06.", "The values leave out spin–orbit coupling.", "The remaining notes are on the crystal's structure and ground state.", "r²SCAN makes azides too stable beside N₂. So an azide can seem stable though the real one would release energy by giving off N₂.", "The gap in r²SCAN+rVV10 is typically 20 to 30% too narrow, by our tests.", "With spin–orbit coupling a gap in r²SCAN+rVV10 is usually too narrow, so it needn't be nearer the real one than the gap without."], "caution": "Some of these results are doubtful; see the notes after them.", "structure": {"cell": {"a": 6.218, "c": 7.924}, "sites": [["Rb", "4e", 0, 0, 0.2631], ["N", "2c", 0, 0.5, 0.5], ["N", "4h", 0.1339, 0.6339, 0.5], ["I", "2d", 0, 0.5, 0]], "relaxed_in": "r²SCAN+rVV10", "starting_structure": "a calculated one from the Materials Project"}, "values": {"electronic_permittivity": 2.78, "refractive_index": 1.67, "principal_refractive_indices": [1.584, 1.709, 1.709], "birefringence": 0.125, "reflectance_below_the_gap": 0.063, "electronic_polarisability_Å3_per_formula_unit": 13.6, "electronic_permittivity_tensor": [[2.92, 0, 0], [0, 2.92, 0], [0, 0, 2.51]], "born_charges_e": [{"site": "Rb", "mean": 1.25, "tensor": [[1.25, 0.13, 0], [-0.13, 1.25, 0], [0, 0, 1.23]]}, {"site": "N1", "mean": 1.26, "tensor": [[1.98, 2.01, 0], [2.01, 1.98, 0], [0, 0, -0.16]]}, {"site": "N2", "mean": -1.32, "tensor": [[-1.64, -0.97, 0], [-0.97, -1.64, 0], [0, 0, -0.68]]}, {"site": "I", "mean": -1.12, "tensor": [[-1.21, 0.03, 0], [0.03, -1.21, 0], [0, 0, -0.93]]}]}, "ground_state": {"method": "r²SCAN+rVV10", "program": "dft", "energy_above_hull_meV_per_atom": 0, "magnetic_order": "none"}, "notes_on_the_results": {"notes": ["The field's k-mesh was a little too coarse. So HSE06's response is corrected by two thirds of the change that r²SCAN shows from that mesh to a converged one, since HSE06's electronic permittivity changed by about that share in our tests. Uncorrected, the mean electronic permittivity is 2.76."]}, "run_times": {"this_property": ["HSE06 single point (12 atoms, 8 k-points): 7 s on 16 vCPUs (AMD EPYC).", "HSE06 DFPT permittivity and Born charges with their ground state (12 atoms, 8 k-points): 3.1 min on 16 vCPUs (AMD EPYC).", "r²SCAN DFPT permittivity and Born charges with their ground state (12 atoms, 8 k-points): 38 s on 4 vCPUs (AMD EPYC).", "r²SCAN DFPT permittivity and Born charges with their ground state (12 atoms, 36 k-points, further k-points of its own for the field's response): 12 s on 16 vCPUs (AMD EPYC).", "Together these used 57 vCPU-minutes."]}}